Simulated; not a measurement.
{"formula": "MoPd12In3", "space_group": "P4/mmm", "property": "orbital make-up of the electronic states", "method": {"name": "r²SCAN, with Löwdin's projections of the states", "program": "our DFT code", "known_error": "In our tests on 61 crystals, our DFT code and VASP agreed within 0.05 eV on a centre and 1 point on a share nine times in ten, but another choice of orbitals often changes a share by 10 to 60% of itself, and typically moves a centre by 0.1 eV, or by 0.3 for an early metal's d and 0.7 for a metal's p."}, "notes": ["Our DFT code projects the states on free atoms' orbitals, made orthogonal by Löwdin's method, and our own script averages over energy, so counts and shares are approximate.", "A shell's centre is the mean energy of the middle 80% of its filled states, over all its element's atoms, and its marks are the means around their 10% and 90% points. Its count includes its share of the bonds, so a formally empty shell has one too.", "Energies are from the Fermi level, and states are counted down to −12 eV, or −17 for Mo 4d, In 5s and In 5p. A shell may have gaps between its marks, so its centre is a mean and needn't be a level. Weight in a distant band can pull a mark far out, and the centre too.", "Densities of states are of both spins, and are converged to about 5%, except beside narrow peaks and in dips. Those at the Fermi level are averaged over about 0.1 eV, so beside a steep edge they take in its tail.", "The rest of the states lies in shells that aren't named, such as most elements' outer s, or in no orbital, as between the atoms. Most metals' empty p shells aren't projected on, so their neighbours' counts and shares take in part of that weight.", "These states are calculated without spin–orbit coupling, which would split In 5p.", "The remaining notes are on the crystal's structure and ground state.", "r²SCAN can give a metal moments that are too large, or that the real one lacks, and can choose the wrong order."], "caution": "The crystal's structure or ground state is in some doubt; see the notes after the results.", "values": {"filled_shells": {"Mo 4d": {"electrons_per_atom": 5.0, "centre_eV": -3.04, "lower_mark_eV": -5.3, "upper_mark_eV": -0.4}, "Pd 4d": {"electrons_per_atom": 9.3, "centre_eV": -2.76, "lower_mark_eV": -4.7, "upper_mark_eV": -0.9}, "In 5s": {"electrons_per_atom": 1.1, "centre_eV": -5.92, "lower_mark_eV": -7.9, "upper_mark_eV": -0.8}, "In 5p": {"electrons_per_atom": 1.9, "centre_eV": -3.66, "lower_mark_eV": -5.8, "upper_mark_eV": -1.1}}, "states_at_the_fermi_level_per_eV_per_atom": 0.45, "mean_states_per_eV_per_atom_in_ranges_from_the_fermi_level": {"−1.5 to 0 eV": 1.13, "−0.3 to 0 eV": 0.67, "0 to 0.3 eV": 0.36, "0 to 1.5 eV": 0.47}, "shares_at_the_fermi_level_percent": {"Pd 4d": 55, "Mo 4d": 20, "In 5p": 7, "In 5s": 5, "the rest": 12}, "states_at_the_fermi_level_per_eV_per_atom_of_its_element": {"Mo 4d": 1.48, "Pd 4d": 0.34, "In 5s": 0.12, "In 5p": 0.18}}, "structure": {"cell": {"a": 3.953, "c": 16.067}, "sites": [["Mo", "1a", 0, 0, 0], ["Pd", "1c", 0.5, 0.5, 0], ["Pd", "1d", 0.5, 0.5, 0.5], ["Pd", "2h", 0.5, 0.5, 0.2439], ["Pd", "4i", 0, 0.5, 0.1165], ["Pd", "4i", 0, 0.5, 0.3732], ["In", "1b", 0, 0, 0.5], ["In", "2g", 0, 0, 0.2504]], "relaxed_in": "r²SCAN", "starting_structure": "a calculated one from the Alexandria database"}, "ground_state": {"method": "r²SCAN", "program": "our DFT code", "energy_above_hull_meV_per_atom": 15, "magnetic_order": "ferromagnetic", "kind_of_order_is_decided_in_this_method": false}, "notes_on_the_results": {"notes": ["Within 1.5 eV of the Fermi level the density of states, per eV and atom and averaged over about 0.1 eV, is highest (1.73) at the lower end of that range. Within 1.5 eV of the Fermi level it is lowest (0.33) at +0.30 eV.", "The remaining notes are on the crystal's structure and ground state.", "The magnetic order is undecided, since the lowest states are too close to rank with confidence."]}, "run_times": {"this_property": ["Our DFT code, r²SCAN single point with density of states, 2 runs (16 atoms, 1,156-point k-mesh for the density of states, spin-polarised): 58 s (243 k-points) and 2.1 min (784 k-points) on 16 vCPUs (AMD EPYC)."]}}